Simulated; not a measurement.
{"formula": "Co3Sn2Se2", "space_group": "R-3m", "property": "magnetic moments under pressure", "method": {"name": "r²SCAN, from cells of slightly less and more volume with the shape and atoms relaxed, at 0 K", "program": "dft", "known_error": "In our tests of r²SCAN on three strongly magnetic metals, the net moment's fall with pressure was within 12% of the measured one in two of them, but three times too small in YFe₂, and in 29 crystals whose d ln m/d ln V was 1 or more, another meta-GGA found no magnetic order in half, and typically differed by a factor of two in the rest."}, "notes": ["The values leave out spin–orbit coupling.", "The remaining notes are on the crystal's structure and ground state.", "r²SCAN can give a metal moments that are too large, or that the real one lacks, and can choose the wrong order.", "r²SCAN puts the magnetic metals Cr, Fe and Co too low in energy beside many of their compounds, so this crystal's energy above the hull may be too high."], "values": {"log_moment_slope_with_log_volume": 1.19, "hydrostatic_bulk_modulus_GPa": 102}, "structure": {"cell": {"a": 5.424, "c": 13.614}, "sites": [["Co", "9d", 0.5, 0, 0.5], ["Sn", "3a", 0, 0, 0], ["Sn", "3b", 0, 0, 0.5], ["Se", "6c", 0, 0, 0.2861]], "relaxed_in": "r²SCAN", "starting_structure": "a calculated one from the Alexandria database"}, "ground_state": {"method": "r²SCAN", "program": "dft", "energy_above_hull_meV_per_atom": 155, "magnetic_order": "ferromagnetic"}, "notes_on_the_results": {"notes": ["With 2% less and more volume (steps of 0.02 in ln V), and the shape and atoms relaxed, in the same magnetic order, the pressure changes by +2.16 and −1.94 GPa, which is a bulk modulus of 102 GPa. Each 1% of volume changes a by 0.37% and c by 0.27%.", "The integral of the spin density's size, which is 0.26 μB per atom, changes by −2.31% when squeezed and by +2.45% when stretched, so d ln m/d ln V is 1.19. The net moment doesn't change."]}, "run_times": {"this_property": ["r²SCAN relaxation in a fixed cell, 5 runs (7 atoms, 9×9×9 k-mesh, spin-polarised): from 16 s (3 steps) to 26 s (2 steps) on 16 vCPUs (Intel Xeon), summing to 1.8 min."]}}